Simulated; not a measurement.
{"formula": "Zn2GeO4", "space_group": "P4_122", "property": "Bader charges", "method": {"name": "r²SCAN, with Bader's analysis of the density", "program": "our DFT code", "known_error": "In our tests on over 100 crystals, our DFT code's and VASP's mean charges of an element differed by 0.01 e in the median, and by about 0.3 e at most, in perchlorates, where our DFT code's match a calculation with all the electrons."}, "notes": ["A Bader charge is not an oxidation state: in a salt it's usually smaller, and in an alloy it also counts how the atoms share the space.", "Our own script averages the atoms' charges, and gives any maximum of the density on a bond between two like atoms of a non-metal or metalloid to those atoms.", "The remaining notes are on the crystal's structure and ground state.", "The gap of an oxide of Zn, Cd, In or tetravalent Sn in r²SCAN is often half the real one."], "structure": {"cell": {"a": 5.935, "c": 8.256}, "sites": [["Zn", "4a", 0, 0.2427, 0], ["Zn", "4c", 0.2513, 0.2513, 0.375], ["Ge", "4b", 0.5, 0.2476, 0], ["O", "8d", 0.0326, 0.271, 0.7466], ["O", "8d", 0.2707, 0.4816, 0.9805]], "relaxed_in": "r²SCAN", "starting_structure": "a calculated one from the Open Quantum Materials Database"}, "values": {"mean_charges_e": {"Zn": 1.35, "Ge": 2.51, "O": -1.3}, "mean_basin_volumes_Å3": {"Zn": 9.6, "Ge": 6.1, "O": 11.8}}, "ground_state": {"method": "r²SCAN", "program": "our DFT code", "energy_above_hull_meV_per_atom": 0, "magnetic_order": "none"}, "run_times": {"this_property": ["Our DFT code, r²SCAN single point with Bader charges (28 atoms, 150 k-points): 41 s on 4 vCPUs (AMD EPYC)."]}}